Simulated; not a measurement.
{"property": "hyperfine couplings of a paramagnetic defect, as ESR and ENDOR would see them", "host": "wurtzite GaN", "formula": "GaN", "defect": "Mn on a site of Ga next to an interstitial F", "symbol": "Mn_Ga–F_i", "charge": 0, "spin_S": "3/2", "method": "Every coupling is calculated by DFT, and not measured, in the plane-wave PAW program VASP 6.6.1 (a patched build), with the tensors as in Szász, Hornos, Marsman and Gali (Phys. Rev. B 88, 075202). Each is under its method's name: the screened hybrid HSE06; DD-PBE0, an unscreened hybrid with a share of 1/ε∞ = 0.184 of exact exchange (with ε∞ from r²SCAN in our DFT code); the meta-GGA r²SCAN; or the GGA PBEsol. With less exact exchange a trapped carrier tends to spread further. The cell has 156 sites, on r²SCAN's lattice from our DFT code, with the Γ point alone, a cutoff of 405 eV and the PAW files F, Ga_d_GW, Mn_pv and N. The starting structure and the spin came from an earlier search over sites, shapes and spins, in r²SCAN and HSE06 in our DFT code. HSE06 relaxed it at that spin, aiming at forces under 0.05 eV/Å. Each method was then made self-consistent at that one structure and spin, from HSE06's orbitals. To show the one k-point's error, which is probably smaller in the hybrids, PBEsol was also run on a 2×2×2 Monkhorst–Pack mesh. The contact term includes VASP's perturbative term for the core's polarisation at F, Mn and N, which VASP finds with a GGA's potential in every method. It leaves out the frozen core's polarisation at Ga. No zero-field splitting is given, since this method can't give one for spins on heavier atoms or on separate anions. The calculation is scalar-relativistic, with no spin–orbit coupling, and so has no g shift and no orbital term. It has no vibrations either. Nuclear spins, moments and abundances are from EasySpin's table, after Stone (IAEA INDC(NDS)-0658 and 0650).", "lab_check": "For transition-metal guests' own nuclei, the method missed its check against 28 measured couplings: HSE06's median error in a coupling's size was 39%, with 8 within 30%. DD-PBE0's was 39%, r²SCAN's 51% and PBEsol's 48%. Even the 16 d³ and d⁵ ions of V to Fe, which have little orbital moment, were all too small in size in HSE06, by 30 to 57%. The 5 d⁷ and d⁸ ions of Co, Ni and Cu, whose orbital term is left out, were all too large, by 15 to 216%. For nuclei other than transition-metal guests' own, the method passed its check against 73 measured couplings of 45 centres: HSE06's median error in a coupling's size was 7%, with 65 within 30%. DD-PBE0's was 7%, r²SCAN's 10% and PBEsol's 19%. HSE06's median error in 16 measured quadrupole couplings' sizes was 8%, and 58 of 71 centres had the point group of their source's model. Signs weren't checked, and many of the measured values were read from abstracts or from others' tables. Another 8 measured centres have no finished calculation.", "known_error": "In tests in HSE06 on a few centres, the largest coupling of the atom with the most spin changed by up to 7% in a cell twice as large (5 centres, in SiC, AlN, Si₃N₄ and HfO₂), by up to 3% with a higher cutoff and finer grids (9 centres), and by under 1% when relaxed further (10). In the first two of those tests, weaker couplings changed by up to 11% and 6%. All of those were at the Γ point. For five more centres in smaller cells of InGaZnO₄, In₂O₃ and ZnO, three of them at a mean-value point, the higher cutoff and finer grids changed none by over 4%. In narrower gaps the spin reaches further, and the errors are larger: for Se⁺ in Si, in PBEsol, 512 sites on a mesh changed the nearest Si's coupling by about 20%, and a weaker one by over a factor of two. Each PAW file was tested on a few small radicals or free ions, against all-electron X2C in PySCF in the same functional, with the coupling's operator by our own code. Each isotope below has VASP's error in a for the worst test with s-like spin, and for the worst with pure p or d spin, whose a comes from polarisation alone, where there was such a test. Those errors are percentages of the all-electron HSE06 value, and a positive one lies on the side away from zero. With p or d spin, much of r²SCAN's and PBEsol's difference from HSE06 in a is this error in the core's treatment, so b and the atoms' spins compare the functionals more fairly. The field gradients weren't tested in that way. Quadrupole couplings of B, Zn, Ga, Ge and In may be somewhat off. Searching 61 defects again, with three times the random moves, found a lower state at 7 of their 183 stable charges (4%).", "definitions": "Couplings are for H = S·A·I, with the state's whole spin S, and include the sign of the isotope's magnetic moment. The isotropic part a is the contact term. The axial part b is half of the dipolar principal value of largest size, so an axial tensor has a + 2b along its axis and a − b across it. At g = 2, 28.0 MHz splits a line by 1 mT. Vzz is the electric field gradient's principal value of largest size, and η is |Vxx − Vyy|/|Vzz|. In the methods other than HSE06, b and Vzz are from the principal values whose axes lie nearest to HSE06's. An atom's spin is the net spin, in electrons, of all the space that is nearer to it than to any other atom, so a vacancy's is shared among its neighbours. The parts by angular momentum are those within its PAW sphere, which misses much of a diffuse orbital and can take in some of a neighbour's. Places are in Å from the defect's middle. They and the axes are in the Cartesian frame of the primitive cell below. A small v is a vacancy.", "notes": ["Spin lies in the d shell of Mn. Except in high-spin d⁵ and octahedral d³, the missing orbital term can change its couplings by up to a factor of three, or even their sign."], "structure_in_HSE06": {"in_words": "One Mn lies on a 4-fold site of Ga, with 1 F at 1.82 Å and 4 N at 1.92 to 2.02 Å. One F lies between the sites, with 1 Mn at 1.82 Å, 4 Ga at 2.04 to 2.57 Å and 6 N at 2.28 to 2.47 Å. Those two atoms are 1.82 Å apart.", "atoms_as_element_x_y_z_spin": ["Mn 0.00 0.84 -0.36 3.26", "F 0.00 -0.84 0.36 0.00", "N 0.00 2.64 -1.00 -0.03", "N -1.61 0.02 -1.13 -0.15", "N 1.61 0.02 -1.13 -0.15", "N -0.01 1.04 1.65 0.04", "Ga -1.58 -1.89 -0.39 0.01", "Ga 1.58 -1.89 -0.39 0.01", "N 1.66 -1.90 1.61 0.00", "N -1.67 -1.90 1.61 0.00", "N 0.00 -2.85 -1.08 0.00", "Ga 1.58 -0.03 2.21 0.00", "Ga -1.59 -0.03 2.21 0.00", "Ga 0.00 -2.78 2.20 0.00"]}, "spin_on_all_atoms_by_element": {"HSE06": {"F": 0.0, "Ga": 0.08, "Mn": 3.27, "N": -0.35}, "DD-PBE0": {"F": 0.01, "Ga": 0.08, "Mn": 3.14, "N": -0.23}, "r²SCAN": {"F": 0.01, "Ga": 0.09, "Mn": 3.02, "N": -0.12}, "PBEsol": {"F": 0.02, "Ga": 0.11, "Mn": 2.81, "N": 0.07}, "PBEsol on the mesh": {"F": 0.02, "Ga": 0.11, "Mn": 2.8, "N": 0.07}}, "isotopes": {"⁵⁵Mn": {"I": "5/2", "γ/2π_MHz/T": 10.529, "Q_barn": 0.33, "natural_abundance_percent": 100.0, "tests_on_radicals": {"with pure d spin": {"all_electron_a_in_HSE06_MHz": -291, "VASP's_error_percent": {"HSE06": -9, "r²SCAN": 13, "PBEsol": 0}}}}, "¹⁹F": {"I": "1/2", "γ/2π_MHz/T": 40.078, "natural_abundance_percent": 100.0, "tests_on_radicals": {"with s-like spin": {"all_electron_a_in_HSE06_MHz": 999, "VASP's_error_percent": {"HSE06": -1, "r²SCAN": 7, "PBEsol": 0}}, "with pure p spin": {"all_electron_a_in_HSE06_MHz": 153, "VASP's_error_percent": {"HSE06": 32, "r²SCAN": 205, "PBEsol": 59}}, "VASP's_error_in_b_in_HSE06_percent": 1}}, "⁶⁹Ga": {"I": "3/2", "γ/2π_MHz/T": 10.248, "Q_barn": 0.171, "natural_abundance_percent": 60.108, "tests_on_radicals": {"with s-like spin": {"all_electron_a_in_HSE06_MHz": 1783, "VASP's_error_percent": {"HSE06": -1, "r²SCAN": -3, "PBEsol": 0}}, "with pure p spin": {"all_electron_a_in_HSE06_MHz": -310, "VASP's_error_percent": {"HSE06": 22, "r²SCAN": 31, "PBEsol": 5}}, "VASP's_error_in_b_in_HSE06_percent": -2}}, "¹⁴N": {"I": "1", "γ/2π_MHz/T": 3.078, "Q_barn": 0.02044, "natural_abundance_percent": 99.632, "tests_on_radicals": {"with s-like spin": {"all_electron_a_in_HSE06_MHz": 127, "VASP's_error_percent": {"HSE06": 2, "r²SCAN": 13, "PBEsol": 5}}, "with pure p spin": {"all_electron_a_in_HSE06_MHz": 26.2, "VASP's_error_percent": {"HSE06": 6, "r²SCAN": 67, "PBEsol": 22}}, "VASP's_error_in_b_in_HSE06_percent": 3}}}, "about_the_shells": "No symmetry was imposed on the runs. The approximate point group has those of the crystal's operations that keep the nearby atoms within 0.07 Å (0.2 Å in a flexible network, if its bonds match), and the main spins and their couplings within 15%, in HSE06 or on a mesh if one was run. Spins and tensors are averaged over it, since the supercell and its k-point often have less symmetry than the defect. Where they split like nuclei by more than that, the group found is too low. A shell is the nuclei of one element that lie about as far from the defect's middle and whose principal values match within about 5% of the largest, by symmetry or by chance. Its values are their mean, and its place, neighbours and axis are those of one of them. Only the defect's own atoms, those with the most spin and the most strongly coupled are given, and none that lies nearly as close to the defect's image in the next cell. The values are for one frozen structure, whose spin can be gathered on fewer atoms than ESR finds. A real centre that hops or tunnels between like distortions shows their average, and one on another of the host's sites may differ.", "approximate_point_group": "Cs", "shells": [{"nucleus": "⁵⁵Mn", "count": 1, "role": "the defect's own and the one with the most spin in HSE06", "place_Å": "0.00 0.84 -0.36", "neighbours": "1 F at 1.82 Å and 4 N at 1.92 to 2.02 Å", "spin_on_each_atom": {"HSE06": 3.265, "DD-PBE0": 3.138, "r²SCAN": 3.022, "PBEsol": 2.81, "PBEsol on the mesh": 2.803}, "spin_in_its_sphere_in_HSE06": {"s": 0.025, "p": 0.031, "d": 3.168}, "isotropic_a_MHz": {"HSE06": -90.1, "DD-PBE0": -93.3, "r²SCAN": -74.2, "PBEsol": -92.0, "PBEsol on the mesh": -91.5}, "core's_part_of_a_in_HSE06_MHz": -273, "axial_b_MHz": {"HSE06": 20.1, "DD-PBE0": 19.9, "r²SCAN": 18.5, "PBEsol": 19.8, "PBEsol on the mesh": 19.8}, "principal_values_in_HSE06_MHz": [-130, -90.4, -49.9], "quadrupole_coupling_eQVzz/h_MHz": {"HSE06": -47.7, "DD-PBE0": -48.7, "r²SCAN": -46.8, "PBEsol": -47.8, "PBEsol on the mesh": -48.3}, "η_in_HSE06": 0.95}, {"nucleus": "¹⁹F", "count": 1, "role": "the defect's own", "place_Å": "0.00 -0.84 0.36", "from_the_nearest_atom_with_the_most_spin_Å": 1.82, "neighbours": "1 Mn at 1.82 Å and 2 Ga at 2.04 Å", "spin_on_each_atom": {"HSE06": 0.003, "DD-PBE0": 0.007, "r²SCAN": 0.01, "PBEsol": 0.017, "PBEsol on the mesh": 0.017}, "spin_in_its_sphere_in_HSE06": {"p": -0.015}, "isotropic_a_MHz": {"HSE06": 14.4, "DD-PBE0": 15.1, "r²SCAN": 16.6, "PBEsol": 13.4, "PBEsol on the mesh": 13.6}, "core's_part_of_a_in_HSE06_MHz": 7.14, "axial_b_MHz": {"HSE06": -10.7, "DD-PBE0": -9.73, "r²SCAN": -7.8, "PBEsol": -8.6, "PBEsol on the mesh": -8.77}, "principal_values_in_HSE06_MHz": [30.4, 19.7, -7.02], "axis_of_b_in_HSE06": "0.00 0.86 -0.50"}, {"nucleus": "⁶⁹Ga", "count": 2, "place_Å": "1.60 -0.02 -3.06", "from_the_nearest_atom_with_the_most_spin_Å": 3.26, "neighbours": "4 N at 1.93 to 1.94 Å", "spin_on_each_atom": {"HSE06": 0.009, "DD-PBE0": 0.009, "r²SCAN": 0.01, "PBEsol": 0.011, "PBEsol on the mesh": 0.011}, "spin_in_its_sphere_in_HSE06": {"s": 0.004, "p": 0.008, "d": -0.001}, "isotropic_a_MHz": {"HSE06": 25.5, "DD-PBE0": 25.0, "r²SCAN": 27.1, "PBEsol": 27.3, "PBEsol on the mesh": 27.1}, "axial_b_MHz": {"HSE06": 1.55, "DD-PBE0": 1.63, "r²SCAN": 1.73, "PBEsol": 1.9, "PBEsol on the mesh": 1.9}, "principal_values_in_HSE06_MHz": [28.6, 24.1, 23.7], "axis_of_b_in_HSE06": "-0.11 0.08 0.99", "quadrupole_coupling_eQVzz/h_MHz": {"HSE06": 4.61, "DD-PBE0": 4.46, "r²SCAN": 4.24, "PBEsol": 4.06, "PBEsol on the mesh": 4.18}, "η_in_HSE06": 0.45}, {"nucleus": "⁶⁹Ga", "count": 1, "place_Å": "0.00 2.70 -2.98", "from_the_nearest_atom_with_the_most_spin_Å": 3.22, "neighbours": "4 N at 1.94 to 1.98 Å", "spin_on_each_atom": {"HSE06": 0.009, "DD-PBE0": 0.01, "r²SCAN": 0.011, "PBEsol": 0.013, "PBEsol on the mesh": 0.013}, "spin_in_its_sphere_in_HSE06": {"s": 0.004, "p": 0.007}, "isotropic_a_MHz": {"HSE06": 23.8, "DD-PBE0": 24.5, "r²SCAN": 27.9, "PBEsol": 29.7, "PBEsol on the mesh": 30.7}, "axial_b_MHz": {"HSE06": 1.84, "DD-PBE0": 1.94, "r²SCAN": 2.02, "PBEsol": 2.31, "PBEsol on the mesh": 2.31}, "principal_values_in_HSE06_MHz": [27.5, 22.1, 21.8], "axis_of_b_in_HSE06": "0.00 -0.16 0.99", "quadrupole_coupling_eQVzz/h_MHz": {"HSE06": 8.58, "DD-PBE0": 8.7, "r²SCAN": 8.6, "PBEsol": 8.79, "PBEsol on the mesh": 8.88}, "η_in_HSE06": 0.2}, {"nucleus": "⁶⁹Ga", "count": 2, "place_Å": "3.19 0.92 -0.40", "from_the_nearest_atom_with_the_most_spin_Å": 3.19, "neighbours": "4 N at 1.93 to 1.96 Å", "spin_on_each_atom": {"HSE06": 0.003, "DD-PBE0": 0.003, "r²SCAN": 0.004, "PBEsol": 0.005, "PBEsol on the mesh": 0.004}, "spin_in_its_sphere_in_HSE06": {"s": 0.003, "p": 0.002, "d": -0.003}, "isotropic_a_MHz": {"HSE06": 21.3, "DD-PBE0": 19.7, "r²SCAN": 21.1, "PBEsol": 17.8, "PBEsol on the mesh": 18.3}, "axial_b_MHz": {"HSE06": 0.56, "DD-PBE0": 0.56, "r²SCAN": 0.59, "PBEsol": 0.76, "PBEsol on the mesh": 0.76}, "principal_values_in_HSE06_MHz": [22.4, 21.2, 20.3], "axis_of_b_in_HSE06": "0.98 -0.09 -0.19", "quadrupole_coupling_eQVzz/h_MHz": {"HSE06": 7.6, "DD-PBE0": 7.31, "r²SCAN": 6.74, "PBEsol": 6.7, "PBEsol on the mesh": 6.73}, "η_in_HSE06": 0.67}, {"nucleus": "⁶⁹Ga", "count": 2, "place_Å": "1.59 3.64 -0.37", "from_the_nearest_atom_with_the_most_spin_Å": 3.22, "neighbours": "4 N at 1.94 to 1.98 Å", "spin_on_each_atom": {"HSE06": 0.007, "DD-PBE0": 0.007, "r²SCAN": 0.008, "PBEsol": 0.01, "PBEsol on the mesh": 0.01}, "spin_in_its_sphere_in_HSE06": {"s": 0.003, "p": 0.005}, "isotropic_a_MHz": {"HSE06": 19.2, "DD-PBE0": 19.3, "r²SCAN": 21.7, "PBEsol": 21.4, "PBEsol on the mesh": 21.4}, "axial_b_MHz": {"HSE06": 1.14, "DD-PBE0": 1.22, "r²SCAN": 1.3, "PBEsol": 1.48, "PBEsol on the mesh": 1.48}, "principal_values_in_HSE06_MHz": [21.5, 18.1, 18.0], "axis_of_b_in_HSE06": "0.72 0.67 0.18", "quadrupole_coupling_eQVzz/h_MHz": {"HSE06": 8.4, "DD-PBE0": 8.49, "r²SCAN": 8.23, "PBEsol": 8.54, "PBEsol on the mesh": 8.43}, "η_in_HSE06": 0.28}, {"nucleus": "⁶⁹Ga", "count": 2, "place_Å": "1.58 -1.89 -0.39", "from_the_nearest_atom_with_the_most_spin_Å": 3.15, "neighbours": "4 N at 1.95 to 2.05 Å and 1 F at 2.04 Å", "spin_on_each_atom": {"HSE06": 0.007, "DD-PBE0": 0.007, "r²SCAN": 0.008, "PBEsol": 0.009, "PBEsol on the mesh": 0.009}, "spin_in_its_sphere_in_HSE06": {"s": 0.003, "p": 0.006}, "isotropic_a_MHz": {"HSE06": 14.6, "DD-PBE0": 13.6, "r²SCAN": 14.9, "PBEsol": 13.9, "PBEsol on the mesh": 14.9}, "axial_b_MHz": {"HSE06": 1.44, "DD-PBE0": 1.49, "r²SCAN": 1.54, "PBEsol": 1.74, "PBEsol on the mesh": 1.72}, "principal_values_in_HSE06_MHz": [17.5, 13.3, 13.0], "axis_of_b_in_HSE06": "-0.29 0.94 -0.17", "quadrupole_coupling_eQVzz/h_MHz": {"HSE06": 13.6, "DD-PBE0": 13.4, "r²SCAN": 12.6, "PBEsol": 12.6, "PBEsol on the mesh": 12.6}, "η_in_HSE06": 0.61}, {"nucleus": "¹⁴N", "count": 2, "place_Å": "1.61 0.02 -1.13", "from_the_nearest_atom_with_the_most_spin_Å": 1.97, "neighbours": "3 Ga at 1.93 to 2.05 Å and 1 Mn at 1.97 Å", "spin_on_each_atom": {"HSE06": -0.153, "DD-PBE0": -0.114, "r²SCAN": -0.074, "PBEsol": -0.023, "PBEsol on the mesh": -0.025}, "spin_in_its_sphere_in_HSE06": {"s": -0.005, "p": -0.121}, "isotropic_a_MHz": {"HSE06": -2.34, "DD-PBE0": -1.51, "r²SCAN": -0.8, "PBEsol": -0.1, "PBEsol on the mesh": -0.11}, "core's_part_of_a_in_HSE06_MHz": 2.92, "axial_b_MHz": {"HSE06": -3.11, "DD-PBE0": -2.59, "r²SCAN": -2.07, "PBEsol": -1.46, "PBEsol on the mesh": -1.47}, "principal_values_in_HSE06_MHz": [-8.56, 1.39, 0.15], "axis_of_b_in_HSE06": "0.95 -0.28 -0.15", "quadrupole_coupling_eQVzz/h_MHz": {"HSE06": 2.03, "DD-PBE0": 1.88, "r²SCAN": 1.69, "PBEsol": 1.43, "PBEsol on the mesh": 1.44}, "η_in_HSE06": 0.58}], "agreement_between_methods": {"about": "Each is against HSE06. The overlap is 1 − Σ|s − s′|/Σ(|s| + |s′|) over all atoms, and is 1 where their spins are the same. The counts and the mean are over the shells above that have a principal value of 5 MHz or more in HSE06, and the mean is of the changes' sizes, in the principal value whose axis lies nearest to that of HSE06's largest.", "DD-PBE0": {"overlap_of_the_atoms'_spins": 0.97, "shells_with_the_same_sign_of_a": "8 of 8", "same_strongest_shell": true, "mean_change_in_the_largest_principal_value_percent": 6}, "r²SCAN": {"overlap_of_the_atoms'_spins": 0.93, "shells_with_the_same_sign_of_a": "8 of 8", "same_strongest_shell": true, "mean_change_in_the_largest_principal_value_percent": 13}, "PBEsol": {"overlap_of_the_atoms'_spins": 0.87, "shells_with_the_same_sign_of_a": "8 of 8", "same_strongest_shell": true, "mean_change_in_the_largest_principal_value_percent": 18}}, "host_crystal": {"space_group": "P6_3mc", "primitive_cell_Å": ["3.1839 0.0000 0.0000", "-1.5920 2.7574 0.0000", "0.0000 0.0000 5.1846"], "supercell_matrix": [[3, -1, 1], [-2, -3, 2], [1, -2, -2]], "nearest_image_Å": 12.6}, "run_times": ["a rough start in PBEsol or PBEsol+U, an HSE06 relaxation, and the couplings in HSE06 and then in the three other methods, and in PBEsol on a mesh, in VASP (157 atoms): 14,006 s on 32 vCPUs (AMD EPYC)."]}